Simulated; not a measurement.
{"formula": "RbGeCl3", "space_group": "P2_1/m", "property": "Seebeck coefficient against doping and temperature", "of": {"carriers": "holes"}, "method": {"name": "Boltzmann equation at a constant relaxation time, on HSE06's bands with spin–orbit coupling, as our own script fitted them to its levels and r²SCAN's", "program": "The DFT code and BoltzTraP2 26.3.1", "known_error": "In our only tests with gaps over 1 eV in r²SCAN, on three oxides and TiCoSb, whose gaps reach 2.2 eV, it fell short of all 14 measured coefficients, typically by a third."}, "notes": ["BoltzTraP2 interpolated the bands from 261 k-points that symmetry leaves distinct, and misses further points near the edges by about 1 meV.", "Each mass is that of one parabolic band with as many holes and the same conductivity or Seebeck coefficient.", "The values without an axis are for grains of all orientations side by side. In so low a symmetry the axes are the conductivity's principal ones, which are found anew at each doping and temperature.", "While one sign of carrier conducts, the coefficient depends on how the relaxation time changes with energy, and not on its length. The second set of values has scattering in proportion to the density of states, which in doped crystals missed measurements by more, nearly always falling short, and sometimes had the wrong sign.", "The highest power factor is sought among the dopings of 10¹⁷ to 10²¹ per cm³ that give the coefficient the carriers' own sign, and leave the Fermi level within 0.5 eV of the gap.", "Doping only moves the Fermi level in the static crystal's bands, which is crude at 10²¹ per cm³. Phonon drag and polarons are left out, and whether the crystal can be so doped or so heated isn't calculated.", "The remaining notes are on the crystal's structure and ground state.", "The gap of a halide in r²SCAN+rVV10 is typically 25 to 35% too narrow, by our tests."], "structure": {"cell": {"a": 5.759, "b": 6.874, "c": 7.743, "beta": 105.28}, "sites": [["Rb", "2e", 0.177, 0.25, 0.2901], ["Ge", "2e", 0.4235, 0.25, 0.8811], ["Cl", "2e", 0.8239, 0.25, 0.8679], ["Cl", "4f", 0.3078, 0.0022, 0.6745]], "relaxed_in": "r²SCAN+rVV10", "starting_structure": "a measured one from the Crystallography Open Database"}, "values": {"net_doping_per_cm3": [1e+18, 1e+19, 1e+20, 1e+21], "seebeck_coefficient_microvolt_per_K": {"300 K": [701, 503, 306, 116], "600 K": [758, 560, 362, 163], "900 K": [784, 586, 387, 187]}, "seebeck_coefficient_with_scattering_by_density_of_states_microvolt_per_K": {"300 K": [665, 467, 274, 107], "600 K": [742, 544, 346, 152], "900 K": [774, 576, 378, 179]}, "seebeck_coefficient_by_axis_microvolt_per_K": {"best conducting": {"300 K": [704, 505, 308, 117], "600 K": [759, 560, 362, 162], "900 K": [782, 584, 385, 184]}, "second": {"300 K": [699, 501, 305, 115], "600 K": [758, 559, 361, 162], "900 K": [787, 588, 390, 191]}, "third": {"300 K": [678, 479, 283, 98], "600 K": [754, 556, 358, 170], "900 K": [798, 599, 401, 208]}}, "conductivity_over_relaxation_time_1e18_per_ohm_m_s": {"300 K": [0.011, 0.11, 1.1, 10], "600 K": [0.0095, 0.095, 0.94, 8.8], "900 K": [0.0082, 0.082, 0.82, 7.7]}, "conductivity_over_relaxation_time_by_axis_1e18_per_ohm_m_s": {"best conducting": {"300 K": [0.025, 0.25, 2.4, 23], "600 K": [0.022, 0.22, 2.2, 20], "900 K": [0.019, 0.19, 1.9, 17]}, "second": {"300 K": [0.0058, 0.058, 0.58, 5.4], "600 K": [0.005, 0.05, 0.5, 4.7], "900 K": [0.0044, 0.044, 0.43, 4.1]}, "third": {"300 K": [0.0023, 0.023, 0.22, 1.8], "600 K": [0.0017, 0.017, 0.17, 1.5], "900 K": [0.0015, 0.015, 0.15, 1.5]}}, "fermi_level_below_the_valence_band_top_eV": {"300 K": [-0.15, -0.09, -0.03, 0.06], "600 K": [-0.35, -0.23, -0.11, 0.03], "900 K": [-0.56, -0.39, -0.21, -0.01]}, "conductivity_mass_in_electron_masses": {"300 K": [2.6, 2.6, 2.6, 2.8], "600 K": [3.0, 3.0, 3.0, 3.2], "900 K": [3.4, 3.4, 3.5, 3.7]}, "seebeck_mass_in_electron_masses": {"300 K": [5.0, 5.0, 4.9, 4.3], "600 K": [3.9, 3.9, 3.8, 3.4], "900 K": [3.2, 3.2, 3.1, 2.8]}, "highest_power_factor_over_relaxation_time_1e10_W_per_m_K2_s": {"300 K": 15, "600 K": 24, "900 K": 27}, "doping_at_that_power_factor_per_cm3": {"300 K": 5e+20, "600 K": 8e+20, "900 K": 1e+21}, "seebeck_coefficient_at_that_power_factor_microvolt_per_K": {"300 K": 168, "600 K": 183, "900 K": 190}, "gap_of_these_bands_eV": 4.61}, "ground_state": {"method": "r²SCAN+rVV10", "program": "dft", "energy_above_hull_meV_per_atom": 0, "magnetic_order": "none"}, "notes_on_the_results": {"notes": ["The bands are r²SCAN's, corrected by a fit to HSE06's own levels at 54 k-points. Near the edges the fit misses a point that is left out of it by about 3 meV, on average.", "The bands have a gap of 4.61 eV, against a gap of 4.02 eV in r²SCAN with spin–orbit coupling.", "Within 0.3 eV of their top, the valence bands have maxima at a point near k = (0.5, 0.33, −0.5) (2 valleys). Here k is in the reciprocal axes of the conventional cell. Valleys with a barrier of under 15 meV between them count as one."]}, "run_times": {"this_property": ["r²SCAN single point, 2 runs (10 atoms): 10 s (36 k-points) and 23 s (150 k-points) on 4 vCPUs (AMD EPYC).", "r²SCAN single point with band energies (10 atoms, 36 k-points, bands at 100 k-points): 9 s on 16 vCPUs (AMD EPYC).", "r²SCAN single point with band energies, 2 runs (10 atoms, 36 k-points): 18 s (bands at 45 k-points) and 19 s (bands at 48 k-points) on 4 vCPUs (AMD EPYC).", "r²SCAN+SOC single point with band energies, 6 runs (10 atoms, 36 k-points): from 7 s (bands at 6 k-points) to 37 s (bands at 124 k-points) on 16 vCPUs (AMD EPYC), summing to 1.9 min.", "Gaussian-process model of a hybrid's correction to the bands, 3 runs: 1 to 2 s each on 4 vCPUs (AMD EPYC), summing to 4 s.", "HSE06+SOC single point with band energies, 2 runs (10 atoms, 12 k-points, light settings): 56 s (bands at 20 k-points) and 1.8 min (bands at 28 k-points) on 16 vCPUs (AMD EPYC).", "BoltzTraP2, band interpolation and Boltzmann transport (10 atoms, 7 bands, 261 irreducible k-points): 6 s on 4 vCPUs (AMD EPYC).", "BoltzTraP2, band interpolation and search for valleys (10 atoms, 7 bands, 261 irreducible k-points): 4 s on 4 vCPUs (AMD EPYC).", "Together these used 81 vCPU-minutes."]}}